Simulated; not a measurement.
{"formula": "Sr2MnTiO6", "space_group": "Fm-3m", "property": "surface energy and band edges", "of": {"face": "(1 1 1)", "termination": "half a plane of Mn, with SrO3 at 1.10 Å beneath it as cut"}, "method": {"name": "r²SCAN+U (U = 1.7 eV on Mn and 1.4 eV on Ti) on a slab, with HSE06 for the band edges that are marked so", "program": "dft", "known_error": "Magnets with a gap are untested, and on ten faces of other crystals ionisation energies were on average 0.8 eV too low in r²SCAN and 0.4 eV off in HSE06, and up to 1.7 and 1.1 too low. No slab in those tests had a U."}, "notes": ["The slab was started in the crystal's magnetic order, and no other was tried at the face.", "The band edges are the crystal's own, and leave out the face's states in the gap.", "The moments are sizes, for each element's outermost atoms, however deep those lie. Each is within a sphere whose radius is about 0.4 of its atom's shortest bond, so a change in that bond at the face changes the value by that alone.", "The cut leaves half of one plane on each side, and a face that ends in a whole plane can have very different values.", "The cut breaks 23.4 Sr–O (2.72 Å) and 11.7 Mn–O (1.90 Å) bonds per nm², for the two new faces together.", "With a U, the d or f electrons at a face may have several states, and no other was sought.", "The slab is bare and stoichiometric. A learned potential (PET-OMat) chose its cut and starting positions, from which r²SCAN+U relaxed it, with its middle held. A reconstruction may have been missed.", "The remaining notes are on the crystal's structure and ground state.", "In our tests on oxides, the gap in r²SCAN with a U missed measured ones by 0.5 eV on average, and was about as often too wide as too narrow.", "r²SCAN+U can choose the wrong magnetic order, or give one to a crystal that really has none."], "caution": "The crystal's structure or ground state is in some doubt; see the notes after the results.", "structure": {"cell": {"a": 7.702}, "sites": [["Sr", "8c", 0.25, 0.25, 0.25], ["Mn", "4a", 0, 0, 0], ["Ti", "4b", 0.5, 0.5, 0.5], ["O", "24e", 0.2465, 0, 0]], "relaxed_in": "r²SCAN+U (U = 1.7 eV on Mn and 1.4 eV on Ti)", "starting_structure": "a calculated one from the Materials Project", "slab": {"atoms": 100, "thickness_A": 22.2, "surface_cell": {"a": 5.45, "b": 9.43, "gamma": 90.0}}}, "values": {"surface_energy_J_per_m2": 1.97, "ionisation_energy_eV": 4.46, "electron_affinity_eV": 2.83, "ionisation_energy_hse06_eV": 5.04, "electron_affinity_hse06_eV": 2.37, "gap_at_face_eV": 1.04, "filled_surface_states_above_valence_top_eV": 0.11, "empty_surface_states_below_conduction_bottom_eV": 0.49, "tensile_surface_stress_averaged_over_directions_N_per_m": -2.6, "outer_atoms_move_out_from_slab_middle_A": {"Mn": -0.3}, "moment_within_spheres_of_topmost_atoms_μB": {"Mn": 2.22}, "their_moment_within_spheres_in_the_crystal_μB": {"Mn": 2.54}}, "ground_state": {"method": "r²SCAN+U", "program": "dft", "energy_above_hull_meV_per_atom": 0, "magnetic_order": "antiferromagnetic"}, "notes_on_the_results": {"notes": ["The remaining notes are on the crystal's structure and ground state.", "In rougher runs, whose k-points may differ, another magnetic order lies only 1.3 meV per Mn above the one that is given, and has a gap in r²SCAN+U that is about 0.5 eV wider."]}, "run_times": {"this_property": ["The learned potential PET-OMat, first guess at the structure, which DFT may not use (20 atoms): 8 s on 4 vCPUs (Intel Xeon).", "The learned potential PET-OMat, screening and relaxations of candidate slabs, 5 runs: from 46 s (at most 96 atoms, 1 face) to 10 min (at most 200 atoms, 2 faces) on 16 vCPUs, summing to 16 min.", "r²SCAN+U single point, 12 runs (spin-polarised): from 10 s (20 atoms, 180 k-points) to 2.8 min (100 atoms, 12 k-points, cell with vacuum) on 16 vCPUs (AMD EPYC), summing to 12 min.", "r²SCAN+U single point, 4 runs (spin-polarised): from 15 s (20 atoms, 4×4×4 k-mesh) to 51 s (40 atoms, 9 k-points, cell with vacuum) on 4 vCPUs (AMD EPYC), summing to 1.8 min.", "r²SCAN+U relaxation in a fixed cell, 6 runs (spin-polarised, cell with vacuum): from 48 s (40 atoms, 9 k-points, 9 steps) to 3.5 min (100 atoms, 6 k-points, 9 steps) on 16 vCPUs (AMD EPYC), summing to 9.8 min.", "r²SCAN+U single point with band energies, 3 runs (spin-polarised, cell with vacuum): from 95 s (60 atoms, 36 k-points, bands at 17 k-points) to 4.9 min (100 atoms, 12 k-points, bands at 18 k-points) on 16 vCPUs (AMD EPYC), summing to 8.7 min.", "r²SCAN+U single point with band energies (20 atoms, 32 k-points, bands at 1 k-point, spin-polarised): 11 s on 4 vCPUs (AMD EPYC).", "HSE06 single point (20 atoms, 32 k-points, spin-polarised): 24 s on 16 vCPUs (AMD EPYC).", "HSE06 single point, 3 runs (spin-polarised, cell with vacuum): from 2.4 min (40 atoms, 6 k-points) to 4.1 min (60 atoms, 6 k-points) on 16 vCPUs (AMD EPYC), summing to 8.9 min.", "Together these used 15 vCPU-hours.", "These runs were for 3 cuts of its faces together."]}}